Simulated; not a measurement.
{"formula": "BaSe", "space_group": "Fm-3m", "property": "the optical frequencies, with the atoms that move in each", "method": {"name": "lattice dynamics at Γ, starting from the crystal as relaxed in revPBE", "program": "our DFT code", "run_in": "revPBE", "as_run": ["Our DFT code calculated the vibrations at Γ by perturbation theory in revPBE, for the relaxed crystal."], "in_general": "The harmonic frequencies at the zone centre of the primitive cell are calculated in the ground state's own method and magnetic order, for a metal or an insulator. They leave out the longitudinal shift, anharmonicity and the rest of the zone, so they can't show that a crystal is stable. Against 15 or more crystals' measurements, r²SCAN's and HSE06's highest frequency was typically 2 or 3% off, more if soft. Our DFT code gives the force constants, or VASP the forces on displaced atoms, from which our own scripts take them. The scripts impose the crystal's symmetry and the acoustic sum rule, and find the modes."}, "notes": ["Our DFT code calculated the vibrations at Γ by perturbation theory in revPBE, for the relaxed crystal."], "structure": {"cell": {"a": 6.724}, "sites": [["Ba", "4a", 0, 0, 0], ["Se", "4b", 0.5, 0.5, 0.5]], "relaxed_in": "revPBE", "starting_structure": "a measured one from the Crystallography Open Database"}, "values": {"lowest_optical_vibration_at_Γ_in_cm⁻¹": 93, "highest_vibration_at_Γ_without_the_longitudinal_shift_in_cm⁻¹": 93}, "notes_on_the_results": {"notes": ["Optical vibrations at Γ in cm⁻¹: 93 (×3). Its kinetic energy is 63% Se and 37% Ba. In a polar crystal these are the transverse frequencies.", "Each element's frequency in cm⁻¹, if one of its atoms moved in every primitive cell, all in step, with the other atoms held, as a root mean square over sites and directions: Ba 56 and Se 74. The root mean square of all the frequencies at Γ, with the three acoustic ones as zero, is 66 cm⁻¹."]}, "run_times": {"this_calculation": ["Our DFT code, revPBE DFPT Γ-point phonons with their ground state (2 atoms, 6×6×6 k-mesh): 3 s on 4 vCPUs (Intel Xeon)."]}}